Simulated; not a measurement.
{"formula": "Ta3Ir4Ga", "space_group": "Pmmm", "property": "Bader charges", "method": {"name": "r²SCAN, with Bader's analysis of the density", "program": "our DFT code", "known_error": "In our tests on over 100 crystals, our DFT code's and VASP's mean charges of an element differed by 0.01 e in the median, and by about 0.3 e at most, in perchlorates, where our DFT code's match a calculation with all the electrons."}, "notes": ["Sites are numbered by element in the order of the structure's list, and are given only where an element's atoms differ by 0.05 e or more.", "A Bader charge is not an oxidation state: in a salt it's usually smaller, and in an alloy it also counts how the atoms share the space.", "Our own script averages the atoms' charges, and gives any maximum of the density on a bond between two like atoms of a non-metal or metalloid to those atoms.", "Electrons between the atoms, as in an electride, count as an atom's unless the density has a maximum there.", "The values leave out spin–orbit coupling."], "values": {"mean_charges_e": {"Ta": 1.39, "Ir": -1.19, "Ga": 0.58}, "charges_of_unlike_sites_e": {"Ta1": 1.35, "Ta2": 1.41, "Ir1": -1.33, "Ir2": -1.05}, "mean_basin_volumes_Å3": {"Ta": 12.5, "Ir": 18.7, "Ga": 11.4}}, "structure": {"cell": {"a": 2.859, "b": 3.755, "c": 11.525}, "sites": [["Ta", "1a", 0, 0, 0], ["Ta", "2q", 0, 0, 0.2558], ["Ir", "2t", 0.5, 0.5, 0.1253], ["Ir", "2t", 0.5, 0.5, 0.3797], ["Ga", "1c", 0, 0, 0.5]], "relaxed_in": "r²SCAN", "starting_structure": "a calculated one from the Alexandria database"}, "ground_state": {"method": "r²SCAN", "program": "our DFT code", "energy_above_hull_meV_per_atom": 70, "magnetic_order": "none"}, "run_times": {"this_property": ["Our DFT code, r²SCAN single point with Bader charges (8 atoms, 648 k-points): 65 s on 4 vCPUs (Intel Xeon)."]}}